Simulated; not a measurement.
{"formula": "BaPdPtSn", "space_group": "R3m", "property": "relaxed structure and formation energy", "method": {"name": "r²SCAN", "program": "our DFT code", "known_error": "On alloys and other crystals with few anions or none in our tests, it missed measured formation enthalpies by 0.05 eV per atom and volumes by 1.5% on average. Its competing phases and elements may have used any of our builds. Put on one zero, their energies agreed within 0.13 meV per atom in nine of ten, but about one magnetic run in fifty ended in another state."}, "notes": ["A learned potential took the relaxation's first steps, and DFT finished it. No distortion of lower symmetry was looked for, except any that an order of spins or orbitals brings, so the crystal may be unstable against one.", "The values with spin–orbit coupling rest on a further run, with no atom moved. All the others leave it out. In our tests on six compounds, our DFT code and VASP differed by 0.01 eV per atom on average in the coupling's effect on the formation energy.", "The hull is built from a list of measured and predicted phases of these elements, in the same method. Most of those were relaxed by a learned potential and then loosely by DFT, which in a few left the potential's cell as it was.", "In our tests the cohesive energies of 22 transition metals missed by 0.4 eV per atom on average, and a compound carries its elements' errors in proportion.", "The states at the Fermi level are averaged over about 0.1 eV.", "The formation energy is relative to bcc Ba, fcc Pd (ferromagnetic in r²SCAN, unlike the real metal; the moments lower that metal by about 10 meV per Pd atom), fcc Pt and grey Sn.", "Our list of phases has no other structure of this formula, so none was compared.", "r²SCAN puts grey tin, the reference for Sn, about 0.1 eV per atom too far below white tin, the metal (against the real difference in Mehl et al., arXiv:2010.07168). So a metal's formation energy can be about 0.1 eV too high for each Sn atom, as our fit to measured intermetallics also finds, with a wide scatter. That changes its energy above the hull only where elemental Sn is a competing phase."], "values": {"formation_energy_eV_per_atom": -0.783, "energy_above_hull_meV_per_atom": 30, "cohesive_energy_eV_per_atom": 4.55, "band_gap_eV": 0.0, "states_at_fermi_level_per_eV_per_atom": 0.56, "unenhanced_sommerfeld_coefficient_mJ_per_K2_per_mol_of_atoms": 1.32, "density_g_per_cm3": 8.94, "volume_Å3_per_atom": 25.89, "magnetic_order": "none", "formation_energy_with_spin_orbit_eV_per_atom": -0.762, "band_gap_with_spin_orbit_eV": 0.0, "states_at_fermi_level_with_spin_orbit_per_eV_per_atom": 0.57, "dimensions_of_bonding": 3, "is_polar": true, "nearest_neighbours_Å": {"Pt–Sn": 2.7, "Pd–Sn": 2.72, "Ba–Pd": 3.28}, "neighbours": {"Ba": "4 Pd (1 at 3.28 and 3 at 3.54 Å), 4 Pt (1 at 3.32 and 3 at 3.52 Å) and 6 Sn (3 at 3.83 and 3 at 3.91 Å)", "Pd": "3 Sn at 2.72 Å, 3 Pt at 2.84 Å and 4 Ba (1 at 3.28 and 3 at 3.54 Å)", "Pt": "3 Sn at 2.70 Å, 3 Pd at 2.84 Å and 4 Ba (1 at 3.32 and 3 at 3.52 Å)", "Sn": "3 Pt at 2.70 Å, 3 Pd at 2.72 Å and 6 Ba (3 at 3.83 and 3 at 3.91 Å) [icosahedron]"}, "lowest_mixture_of_other_formulas": [{"formula": "BaPdPtSn2", "space_group": "P4/nmm", "share_of_atoms": 0.417, "formation_energy_eV_per_atom": -0.829, "structure_is_by_analogy": true}, {"formula": "BaPd2Sn", "space_group": "Pmmn", "share_of_atoms": 0.333, "formation_energy_eV_per_atom": -0.755, "structure_is_from": "Alexandria"}, {"formula": "BaPt2", "space_group": "Fd-3m", "share_of_atoms": 0.25, "formation_energy_eV_per_atom": -0.863, "structure_is_from": "the Materials Project"}], "energy_above_that_mixture_meV_per_atom": 30}, "structure": {"cell": {"a": 4.616, "c": 16.836}, "sites": [["Ba", "3a", 0, 0, 0], ["Pd", "3a", 0, 0, 0.1951], ["Pt", "3a", 0, 0, 0.803], ["Sn", "3a", 0, 0, 0.4968]], "relaxed_in": "r²SCAN", "before_relaxation": {"source": "a calculated one from the Alexandria database", "space_group": "R3m", "cell": {"a": 4.652, "c": 16.911}, "sites": [["Ba", "3a", 0, 0, 0], ["Pd", "3a", 0, 0, 0.1964], ["Pt", "3a", 0, 0, 0.8022], ["Sn", "3a", 0, 0, 0.4959]]}}, "notes_on_the_results": {"notes": ["No lower state came from starting with parallel or opposed spins."]}, "run_times": {"relaxation_and_ground_state": ["The learned potential PET-MAD, first guess at the structure, which DFT may not use (4 atoms): 18 s on 4 vCPUs (AMD EPYC).", "Our DFT code, r²SCAN single point, 8 runs: from 7 s (4 atoms, 320 k-points, light settings) to 36 s (8 atoms, 160 k-points, spin-polarised, light settings) on 4 vCPUs (AMD EPYC), summing to 1.9 min.", "Our DFT code, r²SCAN single point (8 atoms, 200 k-points, spin-polarised, light settings): 16 s on 16 vCPUs (AMD EPYC).", "Our DFT code, r²SCAN relaxation (4 atoms, 432 k-points, 5 steps): 17 s on 4 vCPUs (AMD EPYC).", "Our DFT code, r²SCAN relaxation (4 atoms, 2,646 k-points, 4 steps): 22 s on 16 vCPUs (AMD EPYC).", "Our DFT code, r²SCAN single point with band energies (4 atoms, 500 k-points, bands at 208 k-points): 13 s on 4 vCPUs (AMD EPYC).", "Our DFT code, r²SCAN single point with density of states (4 atoms, 1,600 k-points): 26 s on 4 vCPUs (AMD EPYC).", "Our DFT code, r²SCAN+SOC single point with density of states (4 atoms, 1,600 k-points): 24 s on 16 vCPUs (AMD EPYC).", "Together these used 29 vCPU-minutes."]}}